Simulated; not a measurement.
{"formula": "WMoSe3S", "space_group": "P-6m2", "property": "band gap under pressure", "method": {"name": "r²SCAN+rVV10, from cells of slightly less and more volume with the shape and atoms relaxed, at 0 K", "program": "dft", "known_error": "In our tests of r²SCAN on nine mostly stiff crystals without moments, the gap's dE/d ln V was on average 1.0 eV from the measured one and its dE/dP 7 meV per GPa, though a soft crystal's error per GPa can be many times that."}, "notes": ["Its molecules, chains or layers are only weakly bound to one another, so the modulus, and any slope per GPa, is rough.", "The slopes leave out spin–orbit coupling, which can change them."], "caution": "Some of these results are doubtful; see the notes after them.", "values": {"gap_slope_with_pressure_meV_per_GPa": -17.0, "gap_slope_with_log_volume_eV": 0.67, "least_direct_gap_slope_with_log_volume_eV": -1.53, "hydrostatic_bulk_modulus_GPa": 39.5}, "structure": {"cell": {"a": 3.267, "c": 25.942}, "sites": [["W", "1a", 0, 0, 0], ["W", "1b", 0, 0, 0.5], ["Mo", "2h", "1/3", "2/3", 0.2458], ["Se", "2g", 0, 0, 0.1814], ["Se", "2g", 0, 0, 0.3102], ["Se", "2h", "1/3", "2/3", 0.4353], ["S", "2h", "1/3", "2/3", 0.059]], "relaxed_in": "r²SCAN+rVV10", "starting_structure": "a calculated one from the Alexandria database"}, "ground_state": {"method": "r²SCAN+rVV10", "program": "dft", "energy_above_hull_meV_per_atom": 11, "band_gap_eV": 0.68, "band_gap_with_spin_orbit_eV": 0.6, "magnetic_order": "none"}, "notes_on_the_results": {"notes": ["With 2% less and more volume (steps of 0.02 in ln V), and the shape and atoms relaxed, the pressure changes by +0.90 and −0.68 GPa, which is a bulk modulus of 39.5 GPa. Each 1% of volume changes a by 0.12% and c by 0.75%.", "The r²SCAN+rVV10 gap changes by −17 meV when squeezed and by +10 meV when stretched, so dE/d ln V is 0.67 eV and dE/dP is −17.0 meV per GPa. The two sides differ, so that slope is rough.", "The least direct gap changes by +30 meV when squeezed and by −32 meV when stretched, so its dE/d ln V is −1.53 eV and its dE/dP is 38.9 meV per GPa.", "A slope of under 1 eV in the volume is within the method's error, so even its sign is unsure.", "The remaining notes are on the crystal's structure and ground state.", "The crystal's relaxation began in space group P3m1 with 12 atoms in the primitive cell, and ended within 0.03 Å of the higher symmetry of space group P-6m2.", "At its size, the gap in r²SCAN+rVV10 is typically 20 to 40% too narrow, by our tests, and can be under half the real one."]}, "run_times": {"this_property": ["r²SCAN+rVV10 relaxation in a fixed cell, 7 runs (12 atoms, 288 k-points): from 18 s (2 steps) to 41 s (4 steps) on 16 vCPUs (AMD EPYC), summing to 3.2 min.", "r²SCAN+rVV10 single point with band energies, 2 runs (12 atoms, 200 k-points, bands at 31 k-points): 35 to 38 s each on 4 vCPUs (AMD EPYC).", "r²SCAN+rVV10 single point with band energies (12 atoms, 200 k-points, bands at 32 k-points): 14 s on 16 vCPUs (AMD EPYC).", "Together these used 60 vCPU-minutes."]}}